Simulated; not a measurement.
{"material": "amorphous Al₁O₀.₆N₀.₆ on monolayer MoS₂", "family": "amorphous insulators on monolayer channels", "design": {"channel": "MoS2", "host": "Al", "guest": "Al", "share": 0.1, "nitrogen": 0.5}, "what": "one periodic stack of amorphous Al₁O₀.₆N₀.₆ and monolayer MoS₂, with two interfaces", "formula": "Al69Mo12H8N43O43S24", "method": "A stack is periodic, with one perfect trigonal prismatic sheet of 12 formula units between the two faces of a film of the insulator. The film was melted and quenched alone by the learned potential PET-MAD, with every mass set to 25 u, and four hydrogens on each face, which extra anions balance (two H₂O in an oxide). Restraints kept it within 21 Å, the anions apart, and each hydrogen on an anion near its face. That potential, with D3's dispersion, laid the sheet on the film and set the stack's height. Then r²SCAN+rVV10 relaxed its atoms for up to about eight steps at Γ, and r²SCAN at one other k-point lined up the sheet and the film's middle by the potentials at their atoms. The insulator's edges are medians over 6 cells of the glass alone, which PET-MAD quenched and r²SCAN relaxed. They are from PBE0 with 1/ε∞ of exact exchange, in one snapshot of PET-MAD's zero-point and 300 K vibrations. The sheet is cut from the 2H crystal, as r²SCAN+rVV10 relaxes that. Its edges are the free sheet's in HSE06, each moved as spin–orbit coupling moves r²SCAN's. The code is our DFT code, but for the crystal, the spin–orbit shifts and the glass's ε∞, which are VASP's.", "check_against_measurements": {"summary": "This method failed its check, against 20 barriers for holes by photoemission on MoS₂ and WS₂ of one or more layers. A change of insulator was 1.31 eV off (root mean square), where 0.5 was allowed and predicting no change gives 1.28. The values were 1.0 eV off, and the worst, one each of TiO₂ and ZnO, 2.5 eV. Three changes of channel on silica were 0.95 eV off, against 0.57. Six conduction edges by internal photoemission were from 0.4 eV too low to 1.4 eV too high. These figures are from before hydrogen was tethered to the anions in the melt. The channel's gap, which the barrier for electrons subtracts, is unchecked, as are the density, the permittivity and the bonds.", "properties": {}}, "caveats": ["The barriers rest on the dipoles of the film's faces, which the potential and the assumed amount of hydrogen set, and the standard errors leave that out. The potential feels no long-range field, and nothing keeps a film unpolarised. So a stack's barriers are for the film's middle, between faces whose own can differ by 2 eV. An insulator that is grown on a sheet may meet it quite differently, and its screening of the sheet's gap isn't included.", "A stack has a gap if r²SCAN gives it over 0.3 eV at its one k-point. The others are averaged in, and the mean is unsound if they are the majority.", "By our own rule, a cell is partly crystallised if its cations' strongest Bragg peak is over half a perfect crystal's. Glassy ones have 0.15 to 0.4 of it, and some lie between.", "The hybrid's gaps of these glasses can miss those of real films by about 2 eV either way. Silica's is 9.9 eV against a measured 8.9 (Afanas'ev and Stesmans, 2000).", "The quick quench leaves defects in some films, such as molecules of water, or silicon with under four anions."], "against_photoemission": "This very pair wasn't compared. In the check's Al₂O₃ on monolayer MoS₂, the insulator's conduction edge over the channel's valence edge is 0.31 eV above one group's measured value, and the barrier for holes is 0.61 eV below one group's measured value. In the check's Al₂O₃ on multilayer MoS₂, the barrier for holes is within 0.1 eV of the median of 2 series of measurements (whose values span 0.0 eV). Nitrogen moves the valence edge, and this design may miss by another amount.", "this_stack": {"electron_barrier_ev": 2.953, "hole_barrier_ev": -0.346, "r2scan_gap_at_one_k_point_ev": 0.107}, "mean_of_all_stacks": {"electron_barrier_ev": 1.846, "hole_barrier_ev": 0.762, "percent_with_a_gap": 87.5}, "partly_crystallised": false, "strongest_bragg_peak_of_the_cations": 0.184, "closest_pair_across_without_hydrogen": {"atoms": "S–O", "angstrom": 2.9}, "hydrogens_on_no_anion": 0, "oxygens_with_two_or_more_hydrogens": 0, "quench_ps": 14.4, "structure_from_learned_potential": {"lattice_angstrom": [[11.0, 0.0, 0.0], [-5.5, 9.526, 0.0], [0.0, 0.0, 26.08]], "sites_fractional": [["Mo", 0.1786, 0.6954, 0.0547], ["S", 0.8452, 0.3599, 0.9974], ["S", 0.8444, 0.3599, 0.1166], ["Mo", 0.3455, 0.0263, 0.0558], ["S", 0.0094, 0.6934, 0.9963], ["S", 0.0131, 0.6944, 0.1155], ["Mo", 0.1819, 0.1922, 0.0579], ["S", 0.8445, 0.8591, 0.9976], ["S", 0.8446, 0.8577, 0.1173], ["Mo", 0.3455, 0.5258, 0.0563], ["S", 0.0147, 0.1911, 0.0008], ["S", 0.0127, 0.1933, 0.1173], ["Mo", 0.5114, 0.8588, 0.0559], ["S", 0.1775, 0.5244, 0.9964], ["S", 0.1781, 0.5317, 0.114], ["Mo", 0.5121, 0.36, 0.0567], ["S", 0.1784, 0.0265, 0.997], ["S", 0.1803, 0.0249, 0.1167], ["Mo", 0.6778, 0.6919, 0.057], ["S", 0.3451, 0.3585, 0.9973], ["S", 0.346, 0.3595, 0.1165], ["Mo", 0.8438, 0.0237, 0.058], ["S", 0.5119, 0.6917, 0.9966], ["S", 0.5108, 0.6933, 0.1161], ["Mo", 0.6783, 0.1928, 0.0568], ["S", 0.3465, 0.8608, 0.9955], ["S", 0.3457, 0.8604, 0.1147], ["Mo", 0.8443, 0.5264, 0.0566], ["S", 0.513, 0.1941, 0.9968], ["S", 0.511, 0.1929, 0.116], ["Mo", 0.0118, 0.86, 0.0567], ["S", 0.678, 0.5262, 0.997], ["S", 0.6784, 0.5261, 0.1167], ["Mo", 0.0111, 0.3601, 0.0572], ["S", 0.68, 0.0264, 0.9973], ["S", 0.6759, 0.0246, 0.1166], ["Al", 0.1538, 0.0774, 0.48], ["Al", 0.593, 0.3599, 0.3496], ["Al", 0.2713, 0.337, 0.7398], ["N", 0.7432, 0.4582, 0.5482], ["N", 0.4842, 0.6165, 0.4363], ["Al", 0.9423, 0.581, 0.5278], ["O", 0.5845, 0.9552, 0.4054], ["N", 0.5733, 0.9618, 0.7734], ["Al", 0.5887, 0.18, 0.276], ["N", 0.4277, 0.6823, 0.8124], ["O", 0.5191, 0.0732, 0.6804], ["O", 0.0999, 0.8957, 0.2678], ["O", 0.5846, 0.5346, 0.3376], ["O", 0.5808, 0.7422, 0.7097], ["O", 0.8419, 0.9691, 0.7558], ["O", 0.0493, 0.3183, 0.6209], ["Al", 0.1753, 0.6304, 0.7171], ["Al", 0.1479, 0.8366, 0.7913], ["Al", 0.8137, 0.9054, 0.4998], ["N", 0.1909, 0.2708, 0.4448], ["O", 0.7927, 0.3949, 0.862], ["N", 0.3322, 0.9115, 0.3362], ["Al", 0.1607, 0.6151, 0.2355], ["O", 0.346, 0.233, 0.6983], ["O", 0.9069, 0.2178, 0.9029], ["N", 0.2713, 0.0275, 0.4445], ["Al", 0.725, 0.1497, 0.4005], ["N", 0.4554, 0.4231, 0.2384], ["Al", 0.5625, 0.5771, 0.6952], ["N", 0.6758, 0.3732, 0.2839], ["Al", 0.5316, 0.5892, 0.807], ["Al", 0.5475, 0.8698, 0.8376], ["N", 0.1247, 0.0696, 0.3546], ["O", 0.9713, 0.8068, 0.7808], ["Al", 0.436, 0.5634, 0.5846], ["O", 0.8902, 0.4719, 0.6378], ["O", 0.8147, 0.18, 0.4619], ["O", 0.7535, 0.7172, 0.4996], ["Al", 0.4522, 0.3242, 0.7974], ["Al", 0.9587, 0.7132, 0.2748], ["Al", 0.1595, 0.641, 0.4513], ["O", 0.3365, 0.9244, 0.5522], ["Al", 0.5068, 0.2394, 0.4353], ["Al", 0.2905, 0.3911, 0.267], ["Al", 0.9313, 0.3613, 0.8597], ["N", 0.8354, 0.149, 0.69], ["N", 0.7823, 0.6988, 0.2686], ["Al", 0.8514, 0.5097, 0.4088], ["Al", 0.1248, 0.4533, 0.3391], ["O", 0.1689, 0.6863, 0.7838], ["Al", 0.8577, 0.1569, 0.3109], ["N", 0.2757, 0.4155, 0.3378], ["O", 0.4369, 0.7291, 0.3466], ["O", 0.749, 0.5957, 0.4141], ["N", 0.9477, 0.7296, 0.5773], ["Al", 0.9225, 0.0381, 0.6966], ["O", 0.2074, 0.2005, 0.2507], ["Al", 0.6657, 0.8541, 0.5774], ["Al", 0.1877, 0.0923, 0.6727], ["O", 0.0109, 0.2769, 0.5273], ["O", 0.3026, 0.9541, 0.7535], ["Al", 0.4765, 0.7848, 0.7474], ["Al", 0.0863, 0.0498, 0.2857], ["N", 0.1076, 0.5933, 0.5638], ["N", 0.9727, 0.5742, 0.237], ["O", 0.8787, 0.1195, 0.3758], ["O", 0.9129, 0.0359, 0.278], ["O", 0.719, 0.6919, 0.8039], ["N", 0.6389, 0.9064, 0.508], ["O", 0.9789, 0.028, 0.8452], ["Al", 0.8216, 0.6403, 0.7637], ["N", 0.2623, 0.2444, 0.802], ["Al", 0.7968, 0.4833, 0.6914], ["Al", 0.0319, 0.3132, 0.6898], ["O", 0.4155, 0.5392, 0.653], ["N", 0.331, 0.7771, 0.475], ["Al", 0.0268, 0.648, 0.6197], ["Al", 0.8744, 0.4513, 0.2948], ["Al", 0.8578, 0.0931, 0.8536], ["O", 0.618, 0.8555, 0.2783], ["O", 0.8174, 0.8439, 0.355], ["O", 0.1781, 0.6066, 0.3012], ["O", 0.1805, 0.58, 0.3925], ["Al", 0.51, 0.8028, 0.4549], ["N", 0.9569, 0.3448, 0.3088], ["Al", 0.0076, 0.9289, 0.5864], ["O", 0.475, 0.2224, 0.5817], ["Al", 0.2158, 0.5582, 0.806], ["N", 0.4144, 0.2355, 0.3717], ["Al", 0.3467, 0.417, 0.479], ["Al", 0.9469, 0.002, 0.3874], ["Al", 0.3362, 0.923, 0.6868], ["Al", 0.5347, 0.9221, 0.3383], ["N", 0.3528, 0.7651, 0.6964], ["N", 0.6962, 0.3201, 0.3985], ["N", 0.4663, 0.9767, 0.863], ["Al", 0.2872, 0.9241, 0.2645], ["O", 0.6457, 0.3411, 0.6635], ["N", 0.6669, 0.1014, 0.3159], ["Al", 0.7559, 0.6394, 0.563], ["N", 0.8318, 0.4823, 0.7582], ["Al", 0.2502, 0.2569, 0.3783], ["Al", 0.293, 0.7452, 0.5488], ["O", 0.7438, 0.6149, 0.6988], ["N", 0.8649, 0.9775, 0.5686], ["O", 0.1091, 0.4676, 0.8556], ["Al", 0.6792, 0.102, 0.5123], ["Al", 0.5635, 0.3099, 0.527], ["Al", 0.6281, 0.5152, 0.2654], ["Al", 0.9141, 0.1699, 0.5808], ["Al", 0.9936, 0.2015, 0.4654], ["N", 0.8318, 0.2104, 0.8085], ["Al", 0.736, 0.3445, 0.6026], ["N", 0.978, 0.5707, 0.4611], ["Al", 0.7789, 0.6653, 0.3513], ["Al", 0.1327, 0.4292, 0.5635], ["Al", 0.4683, 0.7364, 0.6535], ["O", 0.5275, 0.4522, 0.8506], ["Al", 0.1571, 0.0859, 0.8334], ["N", 0.4701, 0.4676, 0.7524], ["Al", 0.2727, 0.7257, 0.3482], ["N", 0.544, 0.1426, 0.4876], ["Al", 0.443, 0.5747, 0.3669], ["N", 0.5044, 0.3874, 0.4762], ["O", 0.0019, 0.9749, 0.6554], ["Al", 0.5037, 0.2221, 0.7012], ["N", 0.1653, 0.4563, 0.7351], ["N", 0.2025, 0.4643, 0.2221], ["Al", 0.3137, 0.0594, 0.5823], ["N", 0.4194, 0.1028, 0.2455], ["O", 0.1032, 0.1938, 0.7056], ["O", 0.1937, 0.9533, 0.8431], ["O", 0.6117, 0.9083, 0.6328], ["Al", 0.7591, 0.0818, 0.7565], ["N", 0.3014, 0.4628, 0.5392], ["Al", 0.7403, 0.3307, 0.7992], ["Al", 0.3683, 0.9705, 0.4854], ["N", 0.7425, 0.1786, 0.5834], ["Al", 0.4624, 0.0398, 0.7912], ["O", 0.2755, 0.7904, 0.2262], ["Al", 0.6702, 0.0835, 0.6472], ["O", 0.7212, 0.9138, 0.8536], ["Al", 0.3798, 0.2362, 0.2311], ["N", 0.9095, 0.6038, 0.3393], ["Al", 0.2819, 0.0348, 0.3743], ["N", 0.9617, 0.0133, 0.4577], ["N", 0.5454, 0.2298, 0.7767], ["Al", 0.6249, 0.5811, 0.4593], ["O", 0.4004, 0.7121, 0.5889], ["N", 0.6259, 0.6719, 0.5906], ["N", 0.2477, 0.9826, 0.6452], ["N", 0.1631, 0.0555, 0.5491], ["Al", 0.8511, 0.8726, 0.8089], ["Al", 0.7775, 0.8562, 0.2868], ["O", 0.0786, 0.6867, 0.6829], ["H", 0.544, 0.7745, 0.2613], ["H", 0.1107, 0.3797, 0.21], ["H", 0.9212, 0.5532, 0.2029], ["H", 0.2657, 0.4873, 0.1907], ["H", 0.6125, 0.469, 0.8679], ["H", 0.966, 0.227, 0.9321], ["H", 0.3729, 0.934, 0.8819], ["H", 0.5337, 0.0605, 0.8849]]}, "structure_after_r2scan": {"lattice_angstrom": [[11.0, 0.0, 0.0], [-5.5, 9.526, 0.0], [0.0, 0.0, 26.08]], "sites_fractional": [["Mo", 0.2161, 0.7831, 0.0575], ["S", 0.8829, 0.4476, 0.9973], ["S", 0.8819, 0.447, 0.1164], ["Mo", 0.3841, 0.115, 0.058], ["S", 0.0496, 0.7833, 0.9978], ["S", 0.0492, 0.7809, 0.1178], ["Mo", 0.2193, 0.2824, 0.0588], ["S", 0.8835, 0.948, 0.9982], ["S", 0.882, 0.9473, 0.1181], ["Mo", 0.3826, 0.6152, 0.0574], ["S", 0.0535, 0.282, 0.0003], ["S", 0.0482, 0.2803, 0.1172], ["Mo", 0.5487, 0.9478, 0.0581], ["S", 0.2161, 0.616, 0.9975], ["S", 0.2151, 0.6168, 0.1167], ["Mo", 0.5504, 0.4489, 0.0575], ["S", 0.2168, 0.1151, 0.9987], ["S", 0.2194, 0.1158, 0.1189], ["Mo", 0.7163, 0.7812, 0.0578], ["S", 0.3832, 0.4482, 0.9978], ["S", 0.3856, 0.4509, 0.1172], ["Mo", 0.8815, 0.1132, 0.0581], ["S", 0.5496, 0.7816, 0.9979], ["S", 0.5492, 0.7809, 0.1178], ["Mo", 0.7158, 0.2806, 0.0573], ["S", 0.3833, 0.949, 0.9979], ["S", 0.3825, 0.948, 0.1178], ["Mo", 0.8832, 0.6151, 0.0572], ["S", 0.5496, 0.2815, 0.9976], ["S", 0.5504, 0.2823, 0.1176], ["Mo", 0.0498, 0.9484, 0.0585], ["S", 0.7165, 0.6153, 0.9975], ["S", 0.7171, 0.6146, 0.1176], ["Mo", 0.0497, 0.4491, 0.0575], ["S", 0.7146, 0.113, 0.9981], ["S", 0.7152, 0.1145, 0.118], ["Al", 0.1401, 0.049, 0.4795], ["Al", 0.5868, 0.3444, 0.3487], ["Al", 0.2599, 0.3139, 0.7407], ["N", 0.735, 0.4378, 0.5481], ["N", 0.4782, 0.6004, 0.4355], ["Al", 0.9352, 0.5624, 0.5279], ["O", 0.5783, 0.9389, 0.4043], ["N", 0.5634, 0.9377, 0.774], ["Al", 0.5818, 0.1641, 0.2753], ["N", 0.4173, 0.6595, 0.8134], ["O", 0.5092, 0.048, 0.6811], ["O", 0.0942, 0.8815, 0.2669], ["O", 0.5763, 0.5168, 0.3358], ["O", 0.5723, 0.7202, 0.7103], ["O", 0.833, 0.9474, 0.7561], ["O", 0.0398, 0.2968, 0.6213], ["Al", 0.1667, 0.6079, 0.7175], ["Al", 0.1374, 0.8119, 0.7915], ["Al", 0.8056, 0.8871, 0.4996], ["N", 0.1825, 0.2536, 0.4441], ["O", 0.7816, 0.3692, 0.8632], ["N", 0.3277, 0.8966, 0.3343], ["Al", 0.1565, 0.6034, 0.234], ["O", 0.3375, 0.2131, 0.6982], ["O", 0.9044, 0.1949, 0.9035], ["N", 0.2438, 0.9855, 0.4438], ["Al", 0.7196, 0.1326, 0.3996], ["N", 0.4488, 0.4082, 0.2359], ["Al", 0.5499, 0.5528, 0.6968], ["N", 0.6688, 0.3573, 0.2827], ["Al", 0.5211, 0.5657, 0.8085], ["Al", 0.5363, 0.8476, 0.8381], ["N", 0.1184, 0.054, 0.354], ["O", 0.9617, 0.7847, 0.7803], ["Al", 0.4278, 0.5427, 0.5847], ["O", 0.8832, 0.4533, 0.6385], ["O", 0.8072, 0.1633, 0.4613], ["O", 0.7484, 0.6996, 0.4989], ["Al", 0.4408, 0.2989, 0.7976], ["Al", 0.9527, 0.6991, 0.2747], ["Al", 0.1522, 0.6271, 0.4503], ["O", 0.3275, 0.9047, 0.5518], ["Al", 0.516, 0.2335, 0.4347], ["Al", 0.2844, 0.3771, 0.2656], ["Al", 0.9202, 0.3356, 0.8592], ["N", 0.8263, 0.1283, 0.6908], ["N", 0.7753, 0.6829, 0.2682], ["Al", 0.8465, 0.496, 0.4078], ["Al", 0.1192, 0.4385, 0.3381], ["O", 0.1591, 0.6624, 0.7844], ["Al", 0.8516, 0.1419, 0.3097], ["N", 0.2699, 0.3992, 0.3367], ["O", 0.4307, 0.7129, 0.3456], ["O", 0.7386, 0.5761, 0.4124], ["N", 0.9389, 0.709, 0.5775], ["Al", 0.9128, 0.0161, 0.6967], ["O", 0.201, 0.1858, 0.2501], ["Al", 0.6557, 0.8343, 0.5766], ["Al", 0.1785, 0.0713, 0.6736], ["O", 0.0025, 0.2571, 0.5275], ["O", 0.2921, 0.9306, 0.7541], ["Al", 0.4669, 0.7607, 0.748], ["Al", 0.0804, 0.035, 0.2853], ["N", 0.0998, 0.5734, 0.5637], ["N", 0.968, 0.562, 0.2362], ["O", 0.8714, 0.1031, 0.3744], ["O", 0.9067, 0.0202, 0.2771], ["O", 0.709, 0.6684, 0.8045], ["N", 0.6316, 0.8893, 0.5074], ["O", 0.9677, 0.0017, 0.846], ["Al", 0.8115, 0.617, 0.7638], ["N", 0.2507, 0.2167, 0.8022], ["Al", 0.7858, 0.4587, 0.6919], ["Al", 0.0222, 0.2914, 0.6902], ["O", 0.4085, 0.5189, 0.653], ["N", 0.3241, 0.7581, 0.4747], ["Al", 0.0198, 0.6291, 0.62], ["Al", 0.8686, 0.4365, 0.294], ["Al", 0.8487, 0.0689, 0.8539], ["O", 0.6111, 0.8393, 0.2774], ["O", 0.8102, 0.8277, 0.3543], ["O", 0.1761, 0.5918, 0.2994], ["O", 0.1722, 0.5659, 0.3911], ["Al", 0.5028, 0.7856, 0.4545], ["N", 0.9515, 0.3301, 0.3072], ["Al", 0.995, 0.9061, 0.5867], ["O", 0.4618, 0.2028, 0.5815], ["Al", 0.2053, 0.5343, 0.8066], ["N", 0.4093, 0.2162, 0.3732], ["Al", 0.3383, 0.3966, 0.4792], ["Al", 0.9403, 0.9864, 0.3868], ["Al", 0.325, 0.8981, 0.6872], ["Al", 0.5287, 0.9062, 0.3374], ["N", 0.3445, 0.742, 0.6968], ["N", 0.6936, 0.3056, 0.397], ["N", 0.4527, 0.9542, 0.8625], ["Al", 0.2818, 0.9099, 0.2631], ["O", 0.638, 0.3151, 0.6632], ["N", 0.6605, 0.0857, 0.3148], ["Al", 0.7471, 0.6191, 0.5626], ["N", 0.8252, 0.4607, 0.7587], ["Al", 0.2439, 0.2398, 0.3782], ["Al", 0.2854, 0.7256, 0.5485], ["O", 0.7301, 0.5881, 0.6995], ["N", 0.8556, 0.9574, 0.5685], ["O", 0.0985, 0.4446, 0.8568], ["Al", 0.6703, 0.0841, 0.5114], ["Al", 0.553, 0.2911, 0.5278], ["Al", 0.6207, 0.4994, 0.2646], ["Al", 0.905, 0.1493, 0.5805], ["Al", 0.987, 0.1844, 0.4655], ["N", 0.8208, 0.186, 0.8094], ["Al", 0.7323, 0.3261, 0.6023], ["N", 0.9708, 0.5562, 0.4607], ["Al", 0.771, 0.6487, 0.3501], ["Al", 0.1245, 0.4089, 0.5639], ["Al", 0.4617, 0.7161, 0.6536], ["O", 0.5177, 0.4271, 0.8513], ["Al", 0.1455, 0.0584, 0.8336], ["N", 0.4575, 0.4444, 0.7539], ["Al", 0.267, 0.7109, 0.3469], ["N", 0.5328, 0.1245, 0.4866], ["Al", 0.4362, 0.5588, 0.3664], ["N", 0.4998, 0.372, 0.476], ["O", 0.9932, 0.9526, 0.6558], ["Al", 0.4925, 0.1974, 0.7001], ["N", 0.1544, 0.4329, 0.7361], ["N", 0.1919, 0.4482, 0.2205], ["Al", 0.304, 0.0385, 0.5826], ["N", 0.4143, 0.0884, 0.2431], ["O", 0.0933, 0.1715, 0.7058], ["O", 0.179, 0.9241, 0.8447], ["O", 0.6047, 0.8879, 0.6329], ["Al", 0.7484, 0.0585, 0.7569], ["N", 0.293, 0.4402, 0.5398], ["Al", 0.731, 0.3094, 0.7995], ["Al", 0.3566, 0.9501, 0.4845], ["N", 0.7337, 0.1583, 0.5833], ["Al", 0.4542, 0.0177, 0.7902], ["O", 0.2703, 0.7784, 0.2233], ["Al", 0.6611, 0.0624, 0.6474], ["O", 0.7094, 0.8918, 0.855], ["Al", 0.3724, 0.2207, 0.2299], ["N", 0.9037, 0.5893, 0.3384], ["Al", 0.2726, 0.0143, 0.3751], ["N", 0.9522, 0.9959, 0.4571], ["N", 0.5372, 0.2077, 0.7761], ["Al", 0.6184, 0.565, 0.4589], ["O", 0.3929, 0.6927, 0.5889], ["N", 0.6169, 0.6528, 0.589], ["N", 0.2413, 0.9641, 0.6459], ["N", 0.1519, 0.0324, 0.5493], ["Al", 0.8413, 0.8489, 0.8087], ["Al", 0.7712, 0.8409, 0.2863], ["O", 0.0754, 0.6704, 0.6829], ["H", 0.5355, 0.7544, 0.263], ["H", 0.0929, 0.3638, 0.2163], ["H", 0.9152, 0.5412, 0.2024], ["H", 0.2401, 0.4551, 0.1864], ["H", 0.6031, 0.4426, 0.868], ["H", 0.9827, 0.2199, 0.9265], ["H", 0.3563, 0.9125, 0.8793], ["H", 0.5182, 0.038, 0.8848]]}, "definitions": "The barrier for holes is the channel's valence edge less the insulator's, and that for electrons is the insulator's conduction edge less the channel's. By our own rule, the glass's valence edge passes over one filled level for every 20 anions, which in oxides usually puts it 0.2 to 0.7 eV under the highest, and with nitrogen can put it further. Its conduction edge passes over up to as many empty levels that are spread over fewer than ten atoms.", "run_times": ["r²SCAN and HSE06 on the channel in our DFT code, 2 runs (3 to 12 atoms): 8 to 30 s each on 16 vCPUs (AMD EPYC, Intel Xeon).", "melt, quench and vibrations of the glass with PET-MAD, 6 runs (132 atoms): 2,852 to 2,933 s each on 4 vCPUs (AMD EPYC).", "r²SCAN relaxation of the glass in our DFT code, 6 runs (132 atoms): 133 to 817 s each on 16 vCPUs (AMD EPYC, Intel Xeon).", "levels of the glass in our DFT code, once with HSE06 and twice with dielectric-dependent PBE0, 6 runs (132 atoms): 118 to 254 s each on 16 vCPUs (AMD EPYC, Intel Xeon).", "melt and quench of the film with PET-MAD, 16 runs (163 atoms): 1,127 to 2,850 s each on 4 vCPUs (AMD EPYC, Intel Xeon).", "relaxation of the sheet on the film with PET-MAD and D3, 16 runs (199 atoms): 356 to 459 s each on 4 vCPUs (Intel Xeon).", "r²SCAN+rVV10 relaxation of the stack in our DFT code, 16 runs (199 atoms): 49 to 370 s each on 16 vCPUs (AMD EPYC, Intel Xeon)."]}